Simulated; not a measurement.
{"formula": "Rb3NpSb2Te6", "space_group": "C2/m", "property": "refractive index and optical absorption", "method": {"name": "r²SCAN+rVV10 by independent particles, moved to HSE06's gap, without excitons, local fields, phonons or spin–orbit coupling", "program": "dft", "known_error": "We have no test on magnets, and in our tests on 54 other crystals with direct gaps over 1.2 eV, it missed the refractive index measured below the gap by 3% on average."}, "notes": ["Spin–orbit coupling, which is left out, splits a partly filled f shell, and may change the gap and this spectrum markedly.", "The onsets share the error of HSE06's gap. We have no test on such magnets, and in our tests on four magnetic dioxides of actinides HSE06 missed the measured gap by 0.3 eV on average.", "The remaining notes are on the crystal's structure and ground state.", "A partly filled 5f shell has several states in r²SCAN, and a calculation can end in one that is up to 0.1 eV per atom above the lowest, with another gap and another ranking of the magnetic orders.", "The ground state's moments on neptunium are the spins alone, without the orbital moments that spin–orbit coupling brings. The real moments on neptunium, and their order, may be quite different, or they may vanish.", "With moments on an open 5f shell, the gap in r²SCAN+rVV10 was typically one to two thirds of HSE06's in our tests, both without spin–orbit coupling, which may narrow them.", "With spin–orbit coupling a gap in r²SCAN+rVV10 is usually too narrow, so it needn't be nearer the real one than the gap without.", "r²SCAN+rVV10 can choose the wrong magnetic order, or give one to a crystal that really has none."], "caution": "Some of these results are doubtful; see the notes after them.", "structure": {"cell": {"a": 7.848, "b": 13.593, "c": 8.854, "beta": 107.21}, "sites": [["Rb", "2a", 0, 0, 0], ["Rb", "4g", 0, 0.3356, 0], ["Np", "2d", 0, 0.5, 0.5], ["Sb", "4h", 0, 0.167, 0.5], ["Te", "4i", 0.2266, 0, 0.7013], ["Te", "8j", 0.2378, 0.3298, 0.7023]], "relaxed_in": "r²SCAN+rVV10", "starting_structure": "a calculated one from the Alexandria database"}, "values": {"refractive_index_at_long_wavelengths": 3.02, "electronic_permittivity": 9.14, "refractive_index_at_589_nm": 3.87, "refractive_index_at_589_nm_by_polarisation": {"perpendicular to the ab plane": 3.21, "at 7° from b": 4.14, "at 7° from a": 4.19}, "birefringence_at_long_wavelengths": 0.363, "birefringence_at_589_nm": 0.977, "abbe_number": null, "onset_of_direct_absorption_at_1_per_μm_eV": 2.16, "onset_above_band_gap_eV": 0.21, "onset_of_direct_absorption_at_10_per_μm_eV": 2.26, "direct_absorption_at_589_nm_per_μm": 0.32, "efficiency_of_an_ideal_solar_cell_0.5_μm_thick_by_direct_absorption_percent": 18.0}, "ground_state": {"method": "r²SCAN+rVV10", "program": "dft", "energy_above_hull_meV_per_atom": 6, "magnetic_order": "antiferromagnetic"}, "notes_on_the_results": {"notes": ["Every transition is moved up by 0.52 eV, which makes the least direct gap 1.95 eV, as in HSE06. That is also its band gap, to within 0.02 eV.", "The transition across r²SCAN+rVV10's least direct gap is forbidden or nearly so: its Kane energy 2|p|²/m is under 0.01 eV. The first transition at that point whose mean Kane energy is 1 eV or more lies 0.29 eV higher.", "Some polarisation reaches 1 per μm at 2.15 eV, and at 2.26 eV all of them do, a spread of 0.11 eV. The first polarisation lies at 4° from a and the last nearly perpendicular to the ab plane, 85° apart.", "Up to 9 eV, the mean ε₂, smoothed by 0.1 eV, has peaks of 19 at 3.5 eV and 5.5 at 6.5 eV.", "Light of 589 nm lies above the direct gap, so the index there is the real part of a complex one, which we haven't tested and which can change fast with the wavelength. The mean index rises by 1.0201 from 656 to 486 nm, for an Abbe number of 2.8, which doesn't count, since the crystal absorbs at or near those wavelengths.", "Sunlight (AM1.5G) offers 15.9 mA/cm² above the band gap of 1.94 eV, of which a film 500 nm thick on a mirror, with no reflection at its front, absorbs 12.0. With only the radiative loss of a perfect absorber with that gap, a film's efficiency would be 18.0%.", "In a magnet one shift for all transitions is crude, and those within an ion's own shell, which colour many such crystals, are missing. With Np, spin–orbit coupling could lower the edge by anything from almost nothing to about 1.2 eV, and no value from this spectrum is corrected for that. If p, d or f levels of Np, Sb and Te form a band edge, spin–orbit coupling mixes them, which can brighten a weak or forbidden transition, though not one that parity forbids, and can shrink the spread between polarisations. r²SCAN+rVV10 misplaces the f levels of Np, so the transitions from or to them are unreliable.", "The remaining notes are on the crystal's structure and ground state.", "The spins lie 7.8 Å or more apart and hardly couple, so they would be paramagnetic at all but the lowest temperatures.", "The ground state's band edges weren't searched for again with spin–orbit coupling, so its gap with that may be too wide."]}, "run_times": {"this_property": ["HSE06 single point with band energies, 2 runs (24 atoms, 8 k-points, bands at 7 k-points, spin-polarised): 23 to 36 min each on 32 vCPUs (Intel Xeon).", "PBEsol+U single point, with its SCF unconverged (24 atoms, 4 k-points, spin-polarised): 5.2 min on 4 vCPUs (Intel Xeon).", "PBEsol+U single point, 2 runs (24 atoms, 4 k-points, spin-polarised): 57 s to 15 min each on 4 vCPUs (Intel Xeon).", "PBEsol+U search for the lowest filling of the orbitals (24 atoms, 4 k-points, spin-polarised, light settings): 13 min on 4 vCPUs (Intel Xeon).", "r²SCAN+rVV10 single point with independent-particle optics, 2 runs (24 atoms, 48 k-points, spin-polarised): 4.0 min (1 k-point for the optics, 65 empty bands) and 1.8 h (175 empty bands, k·p interpolation between the k-points) on 16 vCPUs (Intel Xeon).", "Together these used 63 vCPU-hours."]}}